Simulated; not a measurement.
{"formula": "Ti3VTe8", "space_group": "R-3m", "property": "orbital make-up of the electronic states", "method": {"name": "r²SCAN+rVV10, with Löwdin's projections of the states", "program": "our DFT code", "known_error": "In our tests on 61 crystals, our DFT code and VASP agreed within 0.05 eV on a centre and 1 point on a share nine times in ten, but another choice of orbitals often changes a share by 10 to 60% of itself, and typically moves a centre by 0.1 eV, or by 0.3 for an early metal's d and 0.7 for a metal's p."}, "notes": ["Our DFT code projects the states on free atoms' orbitals, made orthogonal by Löwdin's method, and our own script averages over energy, so counts and shares are approximate.", "A shell's centre is the mean energy of the middle 80% of its filled states, over all its element's atoms, and its marks are the means around their 10% and 90% points. Its count includes its share of the bonds, so a formally empty shell has one too.", "Energies are from the Fermi level, and states are counted down to −17 eV. A shell may have gaps between its marks, so its centre is a mean and needn't be a level. Weight in a distant band can pull a mark far out, and the centre too.", "Densities of states are of both spins, and are converged to about 5%, except beside narrow peaks and in dips. Those at the Fermi level are averaged over about 0.1 eV, so beside a steep edge they take in its tail.", "The rest of the states lies in shells that aren't named, such as most elements' outer s, or in no orbital, as between the atoms. Most metals' empty p shells aren't projected on, so their neighbours' counts and shares take in part of that weight.", "These states are calculated without spin–orbit coupling, which would split Te 5p.", "The remaining notes are on the crystal's structure and ground state.", "r²SCAN+rVV10 can give a metal moments that are too large, or that the real one lacks, and can choose the wrong order."], "caution": "The crystal's structure or ground state is in some doubt; see the notes after the results.", "values": {"filled_shells": {"Ti 3d": {"electrons_per_atom": 2.8, "centre_eV": -2.28, "lower_mark_eV": -5.7, "upper_mark_eV": -0.8}, "V 3d": {"electrons_per_atom": 3.8, "centre_eV": -1.59, "lower_mark_eV": -4.0, "upper_mark_eV": -0.3}, "Te 5s": {"electrons_per_atom": 1.8, "centre_eV": -11.06, "lower_mark_eV": -11.9, "upper_mark_eV": -8.3}, "Te 5p": {"electrons_per_atom": 4.4, "centre_eV": -2.66, "lower_mark_eV": -4.5, "upper_mark_eV": -1.0}}, "states_at_the_fermi_level_per_eV_per_atom": 0.44, "mean_states_per_eV_per_atom_in_ranges_from_the_fermi_level": {"−1.5 to 0 eV": 0.6, "−0.3 to 0 eV": 0.4, "0 to 0.3 eV": 0.61, "0 to 1.5 eV": 0.83}, "shares_at_the_fermi_level_percent": {"V 3d": 35, "Ti 3d": 31, "Te 5p": 31, "Te 5s": 1, "the rest": 2}, "states_at_the_fermi_level_per_eV_per_atom_of_its_element": {"Ti 3d": 0.55, "V 3d": 1.88, "Te 5s": 0.004, "Te 5p": 0.2}}, "structure": {"cell": {"a": 7.47, "c": 20.783}, "sites": [["Ti", "9d", 0.5, 0, 0.5], ["V", "3b", 0, 0, 0.5], ["Te", "6c", 0, 0, 0.2499], ["Te", "18h", 0.1658, 0.8342, 0.5824]], "relaxed_in": "r²SCAN+rVV10", "starting_structure": "a calculated one from the Alexandria database"}, "ground_state": {"method": "r²SCAN+rVV10", "program": "our DFT code", "energy_above_hull_meV_per_atom": 37, "magnetic_order": "ferromagnetic", "kind_of_order_is_decided_in_this_method": false}, "notes_on_the_results": {"notes": ["Within 1.5 eV of the Fermi level the density of states, per eV and atom and averaged over about 0.1 eV, is highest (1.91) at the upper end of that range. Within 1.5 eV of the Fermi level it is lowest (0.38) at −0.10 eV.", "The remaining notes are on the crystal's structure and ground state.", "The crystal's relaxation began in space group C2/m with 12 atoms in the primitive cell, and ended within 0.03 Å of the higher symmetry of space group R-3m.", "The magnetic order is undecided, since the lowest states are too close to rank with confidence."]}, "run_times": {"this_property": ["Our DFT code, r²SCAN+rVV10 single point with density of states (12 atoms, 7×7×7 k-mesh, 12×12×12 k-mesh for the density of states, spin-polarised): 9.0 min on 16 vCPUs (AMD EPYC)."]}}